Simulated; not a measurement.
{"formula": "Be2GeSiN4", "space_group": "I-4", "property": "second-order optical susceptibility", "method": {"name": "r²SCAN perturbation theory to third order, for the electrons at low frequency with the ions held", "program": "The DFT code, with our own scripts for the figures over directions", "known_error": "In our tests on 17 crystals with gaps over 1.5 eV in r²SCAN, a main entry was typically 15% from the one measured with infrared light and at worst 3 times it, in NaNO₂, and small entries were far rougher."}, "notes": ["The response has local fields but no excitons, and keeps r²SCAN's own gap, which is about 4.0 eV on its k-mesh, though a mesh can miss the band edges.", "d is half of χ⁽²⁾, in Voigt's notation with x, y and z along a, b and c. Symmetry, and Kleinman's at low frequency, gives the entries that aren't listed, and all change sign in the inverted crystal.", "A powder's d is Kurtz and Perry's root mean square over orientations, which ignores phase matching. The largest d is a size, without its sign.", "Miller's ratio is the powder's d over the cube of the mean linear susceptibility.", "The remaining notes are on the crystal's structure and ground state.", "The gap in r²SCAN is typically 20 to 30% too narrow, by our tests."], "structure": {"cell": {"a": 4.115, "c": 8.267}, "sites": [["Be", "2a", 0, 0, 0], ["Be", "2c", 0, 0.5, 0.25], ["Ge", "2b", 0, 0, 0.5], ["Si", "2d", 0, 0.5, 0.75], ["N", "8g", 0.2377, 0.2441, 0.8704]], "relaxed_in": "r²SCAN", "starting_structure": "a calculated one from the Open Quantum Materials Database"}, "values": {"powder_d_pm_per_V": 2.39, "largest_d_with_pump_and_harmonic_polarised_alike_pm_per_V": 3.27, "light_polarised_for_that_d": "at θ = 55° from z and φ = 42° from x", "d_pm_per_V": {"d14": -2.81, "d31": -0.34}, "refractive_indices_for_light_polarised": {"across c": 2.138, "along c": 2.155}, "miller_ratio_pm_per_V": 0.051}, "ground_state": {"method": "r²SCAN", "program": "dft", "energy_above_hull_meV_per_atom": 7, "magnetic_order": "none"}, "run_times": {"this_property": ["r²SCAN DFPT Raman tensors and χ⁽²⁾ with their ground state (8 atoms, 4×4×4 k-mesh, 6×6×6 k-mesh for the density and further k-points of its own for the field's response): 13 s on 16 vCPUs (AMD EPYC)."]}}